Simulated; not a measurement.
{"formula": "Ta6VMo5", "space_group": "Immm", "property": "magnetic ground state among collinear orders", "method": {"name": "r²SCAN", "program": "dft", "known_error": "On metals of V to Ni other than oxides and halides in our tests, it told rightly whether a magnet has a net moment or is an antiferromagnet in 82 of 96, made strong magnets' net moments 14% too large on average, and gave moments to 13 of 22 that have no magnetic order. Its competing phases and elements may have used any of our builds. Put on one zero, their energies agreed within 0.13 meV per atom in nine of ten, but about one magnetic run in fifty ended in another state."}, "notes": ["The moments are spins alone, and a site's is that within a sphere whose radius is about 0.4 of its atom's shortest bond.", "The values with spin–orbit coupling rest on a further run, with no atom moved and the spins started along c. All the others leave it out.", "Plain r²SCAN's moments in the antiferromagnetic metals that we tested were about right where the measured ones are large, but 1 to 2 μB too high where those are about 2 μB or less. Plain r²SCAN also gives moments, small or large, to many metals that have no magnetic order."], "caution": "Some of these results are doubtful; see the notes after them.", "structure": {"cell": {"a": 4.544, "b": 6.425, "c": 13.633}, "sites": [["Ta", "4g", 0, 0.2525, 0], ["Ta", "8l", 0, 0.2489, 0.3326], ["V", "2b", 0, 0.5, 0.5], ["Mo", "2c", 0.5, 0.5, 0], ["Mo", "4i", 0, 0, 0.1634], ["Mo", "4j", 0.5, 0, 0.3327]], "relaxed_in": "r²SCAN", "starting_structure": "a calculated one from the Alexandria database"}, "values": {"magnetic_order": "antiferromagnetic", "kind_of_order_is_decided_in_this_method": true, "net_moment_μB_per_formula_unit": 0.0, "site_moments_μB": {"V": [1.56, -1.56]}, "with_spin_orbit": {"sizes_of_spin_moments_μB": {"V": 1.56}}, "without_it_on_the_same_k_points": {"sizes_of_spin_moments_μB": {"V": 1.56}}, "list_of_orders": [{"order": "the ground state's order (spins opposed in all of the V–V pairs at 4.54 Å, all at 6.42 Å and half at 7.87 Å)", "energy_meV_per_magnetic_atom": -10.4}, {"order": "parallel spins", "energy_meV_per_magnetic_atom": 0}, {"order": "spins opposed in none of the V–V pairs at 4.54 Å, all at 6.42 Å and half at 7.87 Å", "energy_meV_per_magnetic_atom": 1.7}, {"order": "spins opposed in all of the V–V pairs at 4.54 Å, none at 6.42 Å and half at 7.87 Å", "energy_meV_per_magnetic_atom": 21}]}, "ground_state": {"method": "r²SCAN", "program": "dft", "energy_above_hull_meV_per_atom": 14}, "notes_on_the_results": {"notes": ["By their coarse meshes of k-points, the list's energies can be several meV off.", "Spins are opposed in all of the V–V pairs at 4.54 Å and in all at 6.42 Å. The spins form alternating (110) layers, 3.7 Å apart.", "This is the lowest state found from six collinear starts. The list's distances and energies, per V, are from rougher runs with fewer k-points, on the structure relaxed from parallel spins. With the two compared states relaxed and with the full k-points, this state lies 13.0 meV per V below parallel spins. The list leaves out further states, from +37 up."]}}